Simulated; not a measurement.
{"formula": "Ba2CuAuSb2", "space_group": "P-6m2", "property": "electric field gradients and quadrupole couplings", "method": {"name": "r²SCAN+rVV10", "program": "dft", "known_error": "These runs use's own PAW data, which differ from the ground state's."}, "notes": ["The gradients are for atoms at rest. Vzz is the tensor's principal value of largest size. A coupling is the size of eQVzz/h, for the isotope's tabulated quadrupole moment Q (Stone, IAEA, INDC(NDS)-0833, 2021). A site's number counts its element's sites in the structure's order.", "Spin–orbit coupling is left out, which can move the gradients at and beside Au and Sb. In our tests it moved some heavy elements' by next to nothing, and Bi's in Bi₂Se₃ by over half."], "caution": "Some of these results are doubtful; see the notes after them.", "structure": {"cell": {"a": 4.691, "c": 9.384}, "sites": [["Ba", "2g", 0, 0, 0.2487], ["Cu", "1c", "1/3", "2/3", 0], ["Au", "1f", "2/3", "1/3", 0.5], ["Sb", "1d", "1/3", "2/3", 0.5], ["Sb", "1e", "2/3", "1/3", 0]], "relaxed_in": "r²SCAN+rVV10", "starting_structure": "a calculated one from the Open Quantum Materials Database"}, "values": {"sites": {"Ba": {"Vzz_1e21_V_per_m2": -2.38, "asymmetry": 0.0, "isotope": "137Ba", "quadrupole_coupling_size_MHz": 13.6, "highest_NQR_line_MHz": 6.79}, "Cu": {"Vzz_1e21_V_per_m2": 7.89, "asymmetry": 0.0, "isotope": "63Cu", "quadrupole_coupling_size_MHz": 41.9, "highest_NQR_line_MHz": 21.0}, "Au": {"Vzz_1e21_V_per_m2": 47.7, "asymmetry": 0.0, "Vzz_axis": "along c", "isotope": "197Au", "quadrupole_coupling_size_MHz": 631, "highest_NQR_line_MHz": 315}, "Sb1": {"Vzz_1e21_V_per_m2": -21.6, "asymmetry": 0.0, "isotope": "121Sb", "quadrupole_coupling_size_MHz": 283, "highest_NQR_line_MHz": 85.0}, "Sb2": {"Vzz_1e21_V_per_m2": -14.2, "asymmetry": 0.0, "isotope": "121Sb", "quadrupole_coupling_size_MHz": 186, "highest_NQR_line_MHz": 55.8}}}, "ground_state": {"method": "r²SCAN+rVV10", "program": "dft", "energy_above_hull_meV_per_atom": 11, "magnetic_order": "none"}, "notes_on_the_results": {"notes": ["By Löwdin's projections in the DFT code, Au's d orbitals hold 9.69 electrons, and dxy + dx²−y² − (dxz + dyz)/2 − dz² is −0.04, with z along the axis of Vzz. These counts move charge from anions to cations, so they compare only between sites with like neighbours, and to about 0.03 electron. A positive imbalance makes Vzz more positive, but uneven p orbitals, which aren't counted, often outweigh it.", "The gradient at Au is less sure than the known error says. Those of linear gold(I) were 11 to 38% too small, and those of square-planar gold(III) up to 1.9 mm/s off, most of all where the measured one is near zero.", "At Ba, Cu, Sb1 and Sb2, a coarser mesh of k-points may change the gradient by up to a quarter, or by 0.04 × 10²¹ V/m² where it is small.", "The remaining notes are on the crystal's structure and ground state.", "The crystal's relaxation began in space group P3m1 with 6 atoms in the primitive cell, and ended within 0.03 Å of the higher symmetry of space group P-6m2.", "The ground state's bands, in r²SCAN+rVV10, touch or overlap only slightly, and that functional can close a real gap.", "Spin–orbit coupling takes the ground state's density of states at the Fermi level from 0.05 to 0.02 per eV per atom."]}, "run_times": {"this_property": ["r²SCAN+rVV10 single point with electric field gradients (6 atoms, 2,700 k-points): 3.3 min on 4 vCPUs (Intel Xeon).", "r²SCAN+rVV10 single point with electric field gradients on a coarser k-mesh as a check (6 atoms, 1,125 k-points): 73 s on 4 vCPUs (Intel Xeon).", "r²SCAN+rVV10 single point (6 atoms, 576 k-points): 30 s on 4 vCPUs (AMD EPYC).", "Together these used 20 vCPU-minutes."]}}